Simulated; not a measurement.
{"material": "amorphous Ti₀.₈Y₀.₂O₁.₆₃N₀.₁₈ on 4H-SiC", "family": "amorphous insulators on GaN and silicon carbide", "design": {"channel": "4H-SiC", "host": "Ti", "guest": "Y", "share": 0.2, "nitrogen": 0.1}, "what": "one periodic stack of amorphous Ti₀.₈Y₀.₂O₁.₆₃N₀.₁₈ and 4H-SiC(0001), with two interfaces", "formula": "Ti28Y7C120H24N7O68Si120", "method": "Quenched from the melt with the learned potential PET-MAD, and partly relaxed in r²SCAN with the channel's inner planes held. The barriers use this stack's line-up, HSE06 edges for the channel, and dielectric-dependent PBE0 edges for the vibrating glass. The channel is two mirrored halves, whose backs are capped with hydrogen and face each other across a gap.", "check_against_measurements": {"summary": "Barriers for holes were compared with 18 photoemission values from three groups, mostly of simple oxides on GaN. A change of insulator within one group's values was 0.63 eV off, against 1.03 eV for predicting no change, but among the metal oxides alone it was hardly better than predicting no change. Barriers for electrons failed the same check (1.6 eV off, no better than no change), and oxynitrides, the interface's own dipole and the other properties are unchecked.", "properties": {"barrier for holes": {"bar": "missed, with an error in a change of 0.63 eV, where 0.5 was allowed and predicting no change gives 1.03", "least_change_taken_as_resolved": "0.65 eV"}}, "failed": {"barrier for electrons": "an error in a change of 1.63 eV, against a bar of 0.50 and 1.60 for predicting no change"}}, "known_limit": "Against 12 measured cases on GaN and SiC, ten of this method's conduction edges were within about 0.8 eV, as often high as low. MgO's was about 3 eV too low, and that of an oxide of Al and Ti 1.5 eV too high. So a change in the barrier for electrons between insulators was no better than predicting none.", "caveats": ["By our own rule, a cell is partly crystallised if its cations' strongest Bragg peak is over half a perfect crystal's. Glassy ones have 0.15 to 0.4 of it, and some lie between.", "The hybrid's gaps of these glasses can miss those of real films by about 2 eV either way. Silica's is 9.9 eV against a measured 8.9 (Afanas'ev and Stesmans, 2000), and MgO's barriers on GaN are 2.3 eV for holes and 0.1 for electrons, against a measured 1.2 and 2.8 (Supardan and colleagues, 2019)."], "quench_ps": 13.8, "partly_crystallised": false, "strongest_bragg_peak_of_the_cations": 0.34, "barriers_ev": {"electrons": -0.475, "holes": 1.281}, "r2scan_gap_at_one_k_point_ev": 1.934, "largest_force_left_ev_angstrom": 0.119, "structure_from_learned_potential": {"lattice_angstrom": [[9.228, 5.328, 0.0], [-9.228, 5.328, 0.0], [0.0, 0.0, 43.736]], "sites_fractional": [["Si", 0.9927, 0.4992, 0.6306], ["Si", 0.1663, 0.8369, 0.6269], ["Si", 0.0036, 0.0046, 0.6256], ["Si", 0.1689, 0.3384, 0.6261], ["Si", 0.3323, 0.6693, 0.6277], ["Si", 0.336, 0.1731, 0.6235], ["Si", 0.5032, 0.5078, 0.6268], ["Si", 0.6682, 0.8363, 0.6263], ["Si", 0.4964, 0.0033, 0.6274], ["Si", 0.6645, 0.3357, 0.6274], ["Si", 0.8371, 0.6725, 0.626], ["Si", 0.8322, 0.1684, 0.6265], ["C", 0.1634, 0.6659, 0.6139], ["C", 0.3322, 0.0025, 0.6114], ["C", 0.1679, 0.1718, 0.6111], ["C", 0.3347, 0.5048, 0.6124], ["C", 0.4998, 0.8363, 0.6133], ["C", 0.5031, 0.3407, 0.6117], ["C", 0.6693, 0.6716, 0.612], ["C", 0.8341, 0.0026, 0.6121], ["C", 0.6655, 0.1688, 0.6129], ["C", 0.8316, 0.5012, 0.613], ["C", 0.0025, 0.8382, 0.6114], ["C", 0.9994, 0.3366, 0.6136], ["Si", 0.1655, 0.6658, 0.57], ["Si", 0.333, 0.9998, 0.5687], ["Si", 0.1665, 0.1674, 0.5684], ["Si", 0.3335, 0.501, 0.5692], ["Si", 0.4997, 0.8338, 0.5695], ["Si", 0.5012, 0.3352, 0.5688], ["Si", 0.6671, 0.6675, 0.569], ["Si", 0.8332, 0.0002, 0.5689], ["Si", 0.6663, 0.167, 0.5694], ["Si", 0.8332, 0.4999, 0.5696], ["Si", 0.0006, 0.8341, 0.5688], ["Si", 0.9998, 0.3344, 0.5697], ["C", 0.1667, 0.5, 0.5547], ["C", 0.3333, 0.8333, 0.5547], ["C", 0.1667, 1.0, 0.5547], ["C", 0.3333, 0.3333, 0.5547], ["C", 0.5, 0.6667, 0.5547], ["C", 0.5, 0.1667, 0.5547], ["C", 0.6667, 0.5, 0.5547], ["C", 0.8333, 0.8333, 0.5547], ["C", 0.6667, 1.0, 0.5547], ["C", 0.8333, 0.3333, 0.5547], ["C", 0.0, 0.6667, 0.5547], ["C", 0.0, 0.1667, 0.5547], ["Si", 0.1667, 0.5, 0.5114], ["Si", 0.3333, 0.8333, 0.5114], ["Si", 0.1667, 1.0, 0.5114], ["Si", 0.3333, 0.3333, 0.5114], ["Si", 0.5, 0.6667, 0.5114], ["Si", 0.5, 0.1667, 0.5114], ["Si", 0.6667, 0.5, 0.5114], ["Si", 0.8333, 0.8333, 0.5114], ["Si", 0.6667, 1.0, 0.5114], ["Si", 0.8333, 0.3333, 0.5114], ["Si", 0.0, 0.6667, 0.5114], ["Si", 0.0, 0.1667, 0.5114], ["C", 0.1667, 0.6667, 0.497], ["C", 0.3333, 0.0, 0.497], ["C", 0.1667, 0.1667, 0.497], ["C", 0.3333, 0.5, 0.497], ["C", 0.5, 0.8333, 0.497], ["C", 0.5, 0.3333, 0.497], ["C", 0.6667, 0.6667, 0.497], ["C", 0.8333, 0.0, 0.497], ["C", 0.6667, 0.1667, 0.497], ["C", 0.8333, 0.5, 0.497], ["C", 0.0, 0.8333, 0.497], ["C", 0.0, 0.3333, 0.497], ["Si", 0.1667, 0.6667, 0.4539], ["Si", 0.3333, 0.0, 0.4539], ["Si", 0.1667, 0.1667, 0.4539], ["Si", 0.3333, 0.5, 0.4539], ["Si", 0.5, 0.8333, 0.4539], ["Si", 0.5, 0.3333, 0.4539], ["Si", 0.6667, 0.6667, 0.4539], ["Si", 0.8333, 0.0, 0.4539], ["Si", 0.6667, 0.1667, 0.4539], ["Si", 0.8333, 0.5, 0.4539], ["Si", 0.0, 0.8333, 0.4539], ["Si", 0.0, 0.3333, 0.4539], ["C", 1.0, 0.5, 0.4396], ["C", 0.1667, 0.8333, 0.4396], ["C", 0.0, 0.0, 0.4396], ["C", 0.1667, 0.3333, 0.4396], ["C", 0.3333, 0.6667, 0.4396], ["C", 0.3333, 0.1667, 0.4396], ["C", 0.5, 0.5, 0.4396], ["C", 0.6667, 0.8333, 0.4396], ["C", 0.5, 1.0, 0.4396], ["C", 0.6667, 0.3333, 0.4396], ["C", 0.8333, 0.6667, 0.4396], ["C", 0.8333, 0.1667, 0.4396], ["Si", 1.0, 0.5, 0.3963], ["Si", 0.1667, 0.8333, 0.3963], ["Si", 0.0, 0.0, 0.3963], ["Si", 0.1667, 0.3333, 0.3963], ["Si", 0.3333, 0.6667, 0.3963], ["Si", 0.3333, 0.1667, 0.3963], ["Si", 0.5, 0.5, 0.3963], ["Si", 0.6667, 0.8333, 0.3963], ["Si", 0.5, 1.0, 0.3963], ["Si", 0.6667, 0.3333, 0.3963], ["Si", 0.8333, 0.6667, 0.3963], ["Si", 0.8333, 0.1667, 0.3963], ["C", 0.1667, 0.6667, 0.3819], ["C", 0.3333, 0.0, 0.3819], ["C", 0.1667, 0.1667, 0.3819], ["C", 0.3333, 0.5, 0.3819], ["C", 0.5, 0.8333, 0.3819], ["C", 0.5, 0.3333, 0.3819], ["C", 0.6667, 0.6667, 0.3819], ["C", 0.8333, 0.0, 0.3819], ["C", 0.6667, 0.1667, 0.3819], ["C", 0.8333, 0.5, 0.3819], ["C", 0.0, 0.8333, 0.3819], ["C", 0.0, 0.3333, 0.3819], ["H", 0.1667, 0.6667, 0.3574], ["H", 0.3333, 0.0, 0.3574], ["H", 0.1667, 0.1667, 0.3574], ["H", 0.3333, 0.5, 0.3574], ["H", 0.5, 0.8333, 0.3574], ["H", 0.5, 0.3333, 0.3574], ["H", 0.6667, 0.6667, 0.3574], ["H", 0.8333, 0.0, 0.3574], ["H", 0.6667, 0.1667, 0.3574], ["H", 0.8333, 0.5, 0.3574], ["H", 0.0, 0.8333, 0.3574], ["H", 0.0, 0.3333, 0.3574], ["Si", 0.9987, 0.5023, 0.9986], ["Si", 0.1632, 0.8326, 0.9987], ["Si", 0.0021, 0.0056, 0.0002], ["Si", 0.1681, 0.3329, 0.0022], ["Si", 0.3325, 0.666, 0.0001], ["Si", 0.3321, 0.1664, 0.9989], ["Si", 0.5025, 0.5006, 0.0014], ["Si", 0.6703, 0.8312, 0.9977], ["Si", 0.5011, 1.0, 0.9994], ["Si", 0.6683, 0.3314, 0.9999], ["Si", 0.83, 0.665, 0.9989], ["Si", 0.8302, 0.1647, 0.9994], ["C", 0.1663, 0.6675, 0.0139], ["C", 0.3324, 0.9994, 0.0127], ["C", 0.1683, 0.1667, 0.0154], ["C", 0.3346, 0.5004, 0.0151], ["C", 0.5023, 0.833, 0.0128], ["C", 0.5, 0.3314, 0.0135], ["C", 0.6673, 0.667, 0.0145], ["C", 0.833, 0.9998, 0.0137], ["C", 0.666, 0.1653, 0.015], ["C", 0.8324, 0.5003, 0.014], ["C", 0.9973, 0.8344, 0.0132], ["C", 0.9988, 0.3337, 0.013], ["Si", 0.1664, 0.6669, 0.0572], ["Si", 0.3331, 0.9998, 0.0569], ["Si", 0.167, 0.1663, 0.058], ["Si", 0.3337, 0.5004, 0.058], ["Si", 0.5009, 0.8335, 0.0568], ["Si", 0.4999, 0.3326, 0.0573], ["Si", 0.6671, 0.6672, 0.0576], ["Si", 0.8329, 0.9997, 0.0572], ["Si", 0.6666, 0.1664, 0.0576], ["Si", 0.8333, 0.5002, 0.0572], ["Si", 0.9993, 0.8334, 0.057], ["Si", 0.9993, 0.3335, 0.0571], ["C", 0.1667, 0.5, 0.0718], ["C", 0.3333, 0.8333, 0.0718], ["C", 0.1667, 1.0, 0.0718], ["C", 0.3333, 0.3333, 0.0718], ["C", 0.5, 0.6667, 0.0718], ["C", 0.5, 0.1667, 0.0718], ["C", 0.6667, 0.5, 0.0718], ["C", 0.8333, 0.8333, 0.0718], ["C", 0.6667, 1.0, 0.0718], ["C", 0.8333, 0.3333, 0.0718], ["C", 0.0, 0.6667, 0.0718], ["C", 0.0, 0.1667, 0.0718], ["Si", 0.1667, 0.5, 0.1151], ["Si", 0.3333, 0.8333, 0.1151], ["Si", 0.1667, 1.0, 0.1151], ["Si", 0.3333, 0.3333, 0.1151], ["Si", 0.5, 0.6667, 0.1151], ["Si", 0.5, 0.1667, 0.1151], ["Si", 0.6667, 0.5, 0.1151], ["Si", 0.8333, 0.8333, 0.1151], ["Si", 0.6667, 1.0, 0.1151], ["Si", 0.8333, 0.3333, 0.1151], ["Si", 0.0, 0.6667, 0.1151], ["Si", 0.0, 0.1667, 0.1151], ["C", 0.1667, 0.6667, 0.1296], ["C", 0.3333, 0.0, 0.1296], ["C", 0.1667, 0.1667, 0.1296], ["C", 0.3333, 0.5, 0.1296], ["C", 0.5, 0.8333, 0.1296], ["C", 0.5, 0.3333, 0.1296], ["C", 0.6667, 0.6667, 0.1296], ["C", 0.8333, 0.0, 0.1296], ["C", 0.6667, 0.1667, 0.1296], ["C", 0.8333, 0.5, 0.1296], ["C", 0.0, 0.8333, 0.1296], ["C", 0.0, 0.3333, 0.1296], ["Si", 0.1667, 0.6667, 0.1727], ["Si", 0.3333, 0.0, 0.1727], ["Si", 0.1667, 0.1667, 0.1727], ["Si", 0.3333, 0.5, 0.1727], ["Si", 0.5, 0.8333, 0.1727], ["Si", 0.5, 0.3333, 0.1727], ["Si", 0.6667, 0.6667, 0.1727], ["Si", 0.8333, 0.0, 0.1727], ["Si", 0.6667, 0.1667, 0.1727], ["Si", 0.8333, 0.5, 0.1727], ["Si", 0.0, 0.8333, 0.1727], ["Si", 0.0, 0.3333, 0.1727], ["C", 1.0, 0.5, 0.187], ["C", 0.1667, 0.8333, 0.187], ["C", 0.0, 0.0, 0.187], ["C", 0.1667, 0.3333, 0.187], ["C", 0.3333, 0.6667, 0.187], ["C", 0.3333, 0.1667, 0.187], ["C", 0.5, 0.5, 0.187], ["C", 0.6667, 0.8333, 0.187], ["C", 0.5, 1.0, 0.187], ["C", 0.6667, 0.3333, 0.187], ["C", 0.8333, 0.6667, 0.187], ["C", 0.8333, 0.1667, 0.187], ["Si", 1.0, 0.5, 0.2303], ["Si", 0.1667, 0.8333, 0.2303], ["Si", 0.0, 0.0, 0.2303], ["Si", 0.1667, 0.3333, 0.2303], ["Si", 0.3333, 0.6667, 0.2303], ["Si", 0.3333, 0.1667, 0.2303], ["Si", 0.5, 0.5, 0.2303], ["Si", 0.6667, 0.8333, 0.2303], ["Si", 0.5, 1.0, 0.2303], ["Si", 0.6667, 0.3333, 0.2303], ["Si", 0.8333, 0.6667, 0.2303], ["Si", 0.8333, 0.1667, 0.2303], ["C", 0.1667, 0.6667, 0.2447], ["C", 0.3333, 0.0, 0.2447], ["C", 0.1667, 0.1667, 0.2447], ["C", 0.3333, 0.5, 0.2447], ["C", 0.5, 0.8333, 0.2447], ["C", 0.5, 0.3333, 0.2447], ["C", 0.6667, 0.6667, 0.2447], ["C", 0.8333, 0.0, 0.2447], ["C", 0.6667, 0.1667, 0.2447], ["C", 0.8333, 0.5, 0.2447], ["C", 0.0, 0.8333, 0.2447], ["C", 0.0, 0.3333, 0.2447], ["H", 0.1667, 0.6667, 0.2692], ["H", 0.3333, 0.0, 0.2692], ["H", 0.1667, 0.1667, 0.2692], ["H", 0.3333, 0.5, 0.2692], ["H", 0.5, 0.8333, 0.2692], ["H", 0.5, 0.3333, 0.2692], ["H", 0.6667, 0.6667, 0.2692], ["H", 0.8333, 0.0, 0.2692], ["H", 0.6667, 0.1667, 0.2692], ["H", 0.8333, 0.5, 0.2692], ["H", 0.0, 0.8333, 0.2692], ["H", 0.0, 0.3333, 0.2692], ["O", 0.0638, 0.2012, 0.7146], ["N", 0.0128, 0.4988, 0.8024], ["Ti", 0.9256, 0.3455, 0.7744], ["Ti", 0.5812, 0.3376, 0.7805], ["O", 0.0766, 0.2911, 0.773], ["Ti", 0.5879, 0.5494, 0.8219], ["O", 0.1844, 0.332, 0.9647], ["Y", 0.4473, 0.6459, 0.7619], ["O", 0.1414, 0.8972, 0.8705], ["O", 0.5664, 0.861, 0.78], ["O", 0.1312, 0.085, 0.7658], ["Ti", 0.9653, 0.1078, 0.7526], ["O", 0.949, 0.8888, 0.8309], ["O", 0.9301, 0.3748, 0.7317], ["O", 0.9608, 0.823, 0.7196], ["O", 0.6445, 0.4653, 0.91], ["O", 0.1648, 0.8347, 0.6642], ["N", 0.8229, 0.5512, 0.7183], ["O", 0.5122, 0.0115, 0.9617], ["Ti", 0.8521, 0.4676, 0.832], ["O", 0.2125, 0.9071, 0.7744], ["O", 0.5073, 0.5081, 0.9634], ["O", 0.7322, 0.7966, 0.8979], ["O", 0.3158, 0.1664, 0.9607], ["O", 0.231, 0.6268, 0.7601], ["Ti", 0.1707, 0.1761, 0.685], ["O", 0.3619, 0.5223, 0.7163], ["Ti", 0.3065, 0.0811, 0.7504], ["Ti", 0.1777, 0.0851, 0.8671], ["Y", 0.2664, 0.7706, 0.8694], ["O", 0.7099, 0.3129, 0.8589], ["O", 0.8998, 0.697, 0.9055], ["N", 0.0108, 0.0223, 0.665], ["Ti", 0.1365, 0.6809, 0.7851], ["O", 0.7971, 0.0145, 0.7228], ["O", 0.7572, 0.0892, 0.8442], ["O", 0.3489, 0.2089, 0.8823], ["Ti", 0.3376, 0.832, 0.6941], ["Ti", 0.6374, 0.0945, 0.87], ["O", 0.1539, 0.6763, 0.9112], ["O", 0.5052, 0.3312, 0.8165], ["O", 0.144, 0.8242, 0.9617], ["Ti", 0.3141, 0.4195, 0.8739], ["O", 0.1582, 0.6974, 0.7095], ["Ti", 0.9898, 0.7079, 0.6929], ["Ti", 0.6859, 0.6388, 0.9278], ["O", 0.6789, 0.8434, 0.6647], ["N", 0.4884, 0.6025, 0.9118], ["Ti", 0.0261, 0.6717, 0.936], ["O", 0.648, 0.3201, 0.6651], ["Ti", 0.5656, 0.3308, 0.8813], ["Y", 0.6021, 0.0186, 0.7453], ["Y", 0.7489, 0.9367, 0.8112], ["O", 0.5143, 0.5336, 0.6637], ["Ti", 0.549, 0.7272, 0.8769], ["Ti", 0.5152, 0.654, 0.6948], ["Ti", 0.936, 0.7337, 0.8636], ["O", 0.8129, 0.1529, 0.9619], ["Ti", 0.4726, 0.1528, 0.6896], ["N", 0.4706, 0.0057, 0.6663], ["Ti", 0.8095, 0.6793, 0.7441], ["O", 0.1798, 0.3403, 0.6639], ["O", 0.184, 0.2697, 0.8487], ["O", 0.69, 0.8256, 0.9604], ["O", 0.457, 0.0352, 0.8465], ["O", 0.6309, 0.2259, 0.7181], ["O", 0.0103, 0.6152, 0.856], ["O", 0.2411, 0.3568, 0.9132], ["O", 0.2277, 0.0656, 0.8205], ["O", 0.9941, 0.5168, 0.9615], ["O", 0.0666, 0.077, 0.9035], ["Ti", 0.8384, 0.0084, 0.6835], ["O", 0.6552, 0.5442, 0.7775], ["O", 0.671, 0.3159, 0.9625], ["O", 0.3876, 0.9879, 0.7224], ["O", 0.3381, 0.6736, 0.6657], ["O", 0.8258, 0.1545, 0.6644], ["O", 0.9608, 0.7153, 0.7778], ["O", 0.4028, 0.2787, 0.76], ["O", 0.4775, 0.1031, 0.7783], ["O", 0.752, 0.3387, 0.7907], ["O", 0.2862, 0.1349, 0.7112], ["O", 0.2618, 0.7915, 0.8179], ["O", 0.7408, 0.1106, 0.9067], ["Ti", 0.0334, 0.9051, 0.7923], ["Ti", 0.6482, 0.1618, 0.9396], ["N", 0.9653, 0.4829, 0.6701], ["O", 0.858, 0.688, 0.6625], ["O", 0.8779, 0.9144, 0.773], ["O", 0.5012, 0.4694, 0.8616], ["O", 0.5145, 0.8754, 0.88], ["Ti", 0.3582, 0.5177, 0.9421], ["Ti", 0.8046, 0.3881, 0.6996], ["Ti", 0.3556, 0.9958, 0.8119], ["O", 0.0165, 0.0397, 0.9623], ["O", 0.3306, 0.6511, 0.9628], ["O", 0.8168, 0.1304, 0.7747], ["O", 0.6459, 0.6861, 0.7256], ["N", 0.7789, 0.5892, 0.8366], ["Ti", 0.1796, 0.1822, 0.9385], ["O", 0.3307, 0.5932, 0.8649], ["O", 0.4803, 0.8084, 0.7144], ["O", 0.5511, 0.1777, 0.9049], ["Y", 0.8375, 0.9945, 0.9276], ["Y", 0.2562, 0.2842, 0.7995], ["Y", 0.1398, 0.4735, 0.705], ["O", 0.821, 0.6579, 0.9612], ["O", 0.3428, 0.1896, 0.6606], ["O", 0.4098, 0.5135, 0.8019], ["O", 0.6185, 0.732, 0.8364]]}, "structure_after_r2scan": {"lattice_angstrom": [[9.228, 5.328, 0.0], [-9.228, 5.328, 0.0], [0.0, 0.0, 43.736]], "sites_fractional": [["Si", 0.9926, 0.4972, 0.6305], ["Si", 0.166, 0.8339, 0.6269], ["Si", 0.0031, 0.002, 0.6259], ["Si", 0.1687, 0.3359, 0.6263], ["Si", 0.332, 0.6665, 0.6275], ["Si", 0.3355, 0.1705, 0.6236], ["Si", 0.5028, 0.5049, 0.6266], ["Si", 0.667, 0.8332, 0.6262], ["Si", 0.4959, 0.0007, 0.6273], ["Si", 0.6636, 0.3328, 0.6274], ["Si", 0.8364, 0.6698, 0.6262], ["Si", 0.8316, 0.1664, 0.6267], ["C", 0.1635, 0.6641, 0.6139], ["C", 0.3316, 0.0003, 0.6116], ["C", 0.1675, 0.1696, 0.6114], ["C", 0.3342, 0.5023, 0.6125], ["C", 0.4994, 0.834, 0.6133], ["C", 0.5023, 0.338, 0.6118], ["C", 0.669, 0.6693, 0.6121], ["C", 0.8334, 0.0006, 0.6124], ["C", 0.6654, 0.1668, 0.613], ["C", 0.8307, 0.499, 0.6132], ["C", 0.002, 0.8358, 0.6117], ["C", 0.9992, 0.3343, 0.6139], ["Si", 0.1654, 0.6654, 0.57], ["Si", 0.3327, 0.9994, 0.5688], ["Si", 0.1665, 0.167, 0.5685], ["Si", 0.3334, 0.5005, 0.5692], ["Si", 0.4997, 0.8334, 0.5695], ["Si", 0.5012, 0.3349, 0.5688], ["Si", 0.6672, 0.667, 0.569], ["Si", 0.8332, 0.9998, 0.569], ["Si", 0.6663, 0.1666, 0.5694], ["Si", 0.8329, 0.4994, 0.5697], ["Si", 0.0006, 0.8339, 0.5689], ["Si", 0.9998, 0.3341, 0.5698], ["C", 0.1667, 0.5, 0.5547], ["C", 0.3333, 0.8333, 0.5547], ["C", 0.1667, 1.0, 0.5547], ["C", 0.3333, 0.3333, 0.5547], ["C", 0.5, 0.6667, 0.5547], ["C", 0.5, 0.1667, 0.5547], ["C", 0.6667, 0.5, 0.5547], ["C", 0.8333, 0.8333, 0.5547], ["C", 0.6667, 1.0, 0.5547], ["C", 0.8333, 0.3333, 0.5547], ["C", 0.0, 0.6667, 0.5547], ["C", 0.0, 0.1667, 0.5547], ["Si", 0.1667, 0.5, 0.5114], ["Si", 0.3333, 0.8333, 0.5114], ["Si", 0.1667, 1.0, 0.5114], ["Si", 0.3333, 0.3333, 0.5114], ["Si", 0.5, 0.6667, 0.5114], ["Si", 0.5, 0.1667, 0.5114], ["Si", 0.6667, 0.5, 0.5114], ["Si", 0.8333, 0.8333, 0.5114], ["Si", 0.6667, 1.0, 0.5114], ["Si", 0.8333, 0.3333, 0.5114], ["Si", 0.0, 0.6667, 0.5114], ["Si", 0.0, 0.1667, 0.5114], ["C", 0.1667, 0.6667, 0.497], ["C", 0.3333, 0.0, 0.497], ["C", 0.1667, 0.1667, 0.497], ["C", 0.3333, 0.5, 0.497], ["C", 0.5, 0.8333, 0.497], ["C", 0.5, 0.3333, 0.497], ["C", 0.6667, 0.6667, 0.497], ["C", 0.8333, 0.0, 0.497], ["C", 0.6667, 0.1667, 0.497], ["C", 0.8333, 0.5, 0.497], ["C", 0.0, 0.8333, 0.497], ["C", 0.0, 0.3333, 0.497], ["Si", 0.1667, 0.6667, 0.4539], ["Si", 0.3333, 0.0, 0.4539], ["Si", 0.1667, 0.1667, 0.4539], ["Si", 0.3333, 0.5, 0.4539], ["Si", 0.5, 0.8333, 0.4539], ["Si", 0.5, 0.3333, 0.4539], ["Si", 0.6667, 0.6667, 0.4539], ["Si", 0.8333, 0.0, 0.4539], ["Si", 0.6667, 0.1667, 0.4539], ["Si", 0.8333, 0.5, 0.4539], ["Si", 0.0, 0.8333, 0.4539], ["Si", 0.0, 0.3333, 0.4539], ["C", 1.0, 0.5, 0.4396], ["C", 0.1667, 0.8333, 0.4396], ["C", 0.0, 0.0, 0.4396], ["C", 0.1667, 0.3333, 0.4396], ["C", 0.3333, 0.6667, 0.4396], ["C", 0.3333, 0.1667, 0.4396], ["C", 0.5, 0.5, 0.4396], ["C", 0.6667, 0.8333, 0.4396], ["C", 0.5, 1.0, 0.4396], ["C", 0.6667, 0.3333, 0.4396], ["C", 0.8333, 0.6667, 0.4396], ["C", 0.8333, 0.1667, 0.4396], ["Si", 1.0, 0.5, 0.3963], ["Si", 0.1667, 0.8333, 0.3963], ["Si", 0.0, 0.0, 0.3963], ["Si", 0.1667, 0.3333, 0.3963], ["Si", 0.3333, 0.6667, 0.3963], ["Si", 0.3333, 0.1667, 0.3963], ["Si", 0.5, 0.5, 0.3963], ["Si", 0.6667, 0.8333, 0.3963], ["Si", 0.5, 1.0, 0.3963], ["Si", 0.6667, 0.3333, 0.3963], ["Si", 0.8333, 0.6667, 0.3963], ["Si", 0.8333, 0.1667, 0.3963], ["C", 0.1667, 0.6667, 0.3819], ["C", 0.3333, 0.0, 0.3819], ["C", 0.1667, 0.1667, 0.3819], ["C", 0.3333, 0.5, 0.3819], ["C", 0.5, 0.8333, 0.3819], ["C", 0.5, 0.3333, 0.3819], ["C", 0.6667, 0.6667, 0.3819], ["C", 0.8333, 0.0, 0.3819], ["C", 0.6667, 0.1667, 0.3819], ["C", 0.8333, 0.5, 0.3819], ["C", 0.0, 0.8333, 0.3819], ["C", 0.0, 0.3333, 0.3819], ["H", 0.1667, 0.6667, 0.3574], ["H", 0.3333, 0.0, 0.3574], ["H", 0.1667, 0.1667, 0.3574], ["H", 0.3333, 0.5, 0.3574], ["H", 0.5, 0.8333, 0.3574], ["H", 0.5, 0.3333, 0.3574], ["H", 0.6667, 0.6667, 0.3574], ["H", 0.8333, 0.0, 0.3574], ["H", 0.6667, 0.1667, 0.3574], ["H", 0.8333, 0.5, 0.3574], ["H", 0.0, 0.8333, 0.3574], ["H", 0.0, 0.3333, 0.3574], ["Si", 0.9986, 0.5008, 0.999], ["Si", 0.1628, 0.8307, 0.9989], ["Si", 0.0018, 0.0043, 0.0005], ["Si", 0.1676, 0.3319, 0.002], ["Si", 0.3325, 0.6646, 0.0001], ["Si", 0.3319, 0.1652, 0.9994], ["Si", 0.5025, 0.4994, 0.0016], ["Si", 0.6701, 0.8305, 0.998], ["Si", 0.5006, 0.9989, 0.9996], ["Si", 0.6682, 0.3301, 0.9999], ["Si", 0.8294, 0.6636, 0.9992], ["Si", 0.83, 0.1634, 0.9996], ["C", 0.1664, 0.6663, 0.0139], ["C", 0.3319, 0.9981, 0.0128], ["C", 0.1681, 0.1661, 0.0155], ["C", 0.3344, 0.4991, 0.0152], ["C", 0.5017, 0.8321, 0.0128], ["C", 0.5002, 0.3306, 0.0136], ["C", 0.6668, 0.6658, 0.0147], ["C", 0.8331, 0.999, 0.014], ["C", 0.6658, 0.1643, 0.0151], ["C", 0.8322, 0.499, 0.0141], ["C", 0.9975, 0.8333, 0.0133], ["C", 0.9988, 0.3326, 0.0131], ["Si", 0.1665, 0.6667, 0.0572], ["Si", 0.3329, 0.9995, 0.0569], ["Si", 0.167, 0.1663, 0.058], ["Si", 0.3336, 0.5, 0.058], ["Si", 0.5007, 0.8333, 0.0568], ["Si", 0.5, 0.3325, 0.0573], ["Si", 0.667, 0.6669, 0.0576], ["Si", 0.8329, 0.9995, 0.0572], ["Si", 0.6666, 0.1661, 0.0576], ["Si", 0.833, 0.4999, 0.0572], ["Si", 0.9991, 0.8331, 0.057], ["Si", 0.9993, 0.3332, 0.0571], ["C", 0.1667, 0.5, 0.0718], ["C", 0.3333, 0.8333, 0.0718], ["C", 0.1667, 1.0, 0.0718], ["C", 0.3333, 0.3333, 0.0718], ["C", 0.5, 0.6667, 0.0718], ["C", 0.5, 0.1667, 0.0718], ["C", 0.6667, 0.5, 0.0718], ["C", 0.8333, 0.8333, 0.0718], ["C", 0.6667, 1.0, 0.0718], ["C", 0.8333, 0.3333, 0.0718], ["C", 0.0, 0.6667, 0.0718], ["C", 0.0, 0.1667, 0.0718], ["Si", 0.1667, 0.5, 0.1151], ["Si", 0.3333, 0.8333, 0.1151], ["Si", 0.1667, 1.0, 0.1151], ["Si", 0.3333, 0.3333, 0.1151], ["Si", 0.5, 0.6667, 0.1151], ["Si", 0.5, 0.1667, 0.1151], ["Si", 0.6667, 0.5, 0.1151], ["Si", 0.8333, 0.8333, 0.1151], ["Si", 0.6667, 1.0, 0.1151], ["Si", 0.8333, 0.3333, 0.1151], ["Si", 0.0, 0.6667, 0.1151], ["Si", 0.0, 0.1667, 0.1151], ["C", 0.1667, 0.6667, 0.1296], ["C", 0.3333, 0.0, 0.1296], ["C", 0.1667, 0.1667, 0.1296], ["C", 0.3333, 0.5, 0.1296], ["C", 0.5, 0.8333, 0.1296], ["C", 0.5, 0.3333, 0.1296], ["C", 0.6667, 0.6667, 0.1296], ["C", 0.8333, 0.0, 0.1296], ["C", 0.6667, 0.1667, 0.1296], ["C", 0.8333, 0.5, 0.1296], ["C", 0.0, 0.8333, 0.1296], ["C", 0.0, 0.3333, 0.1296], ["Si", 0.1667, 0.6667, 0.1727], ["Si", 0.3333, 0.0, 0.1727], ["Si", 0.1667, 0.1667, 0.1727], ["Si", 0.3333, 0.5, 0.1727], ["Si", 0.5, 0.8333, 0.1727], ["Si", 0.5, 0.3333, 0.1727], ["Si", 0.6667, 0.6667, 0.1727], ["Si", 0.8333, 0.0, 0.1727], ["Si", 0.6667, 0.1667, 0.1727], ["Si", 0.8333, 0.5, 0.1727], ["Si", 0.0, 0.8333, 0.1727], ["Si", 0.0, 0.3333, 0.1727], ["C", 1.0, 0.5, 0.187], ["C", 0.1667, 0.8333, 0.187], ["C", 0.0, 0.0, 0.187], ["C", 0.1667, 0.3333, 0.187], ["C", 0.3333, 0.6667, 0.187], ["C", 0.3333, 0.1667, 0.187], ["C", 0.5, 0.5, 0.187], ["C", 0.6667, 0.8333, 0.187], ["C", 0.5, 1.0, 0.187], ["C", 0.6667, 0.3333, 0.187], ["C", 0.8333, 0.6667, 0.187], ["C", 0.8333, 0.1667, 0.187], ["Si", 1.0, 0.5, 0.2303], ["Si", 0.1667, 0.8333, 0.2303], ["Si", 0.0, 0.0, 0.2303], ["Si", 0.1667, 0.3333, 0.2303], ["Si", 0.3333, 0.6667, 0.2303], ["Si", 0.3333, 0.1667, 0.2303], ["Si", 0.5, 0.5, 0.2303], ["Si", 0.6667, 0.8333, 0.2303], ["Si", 0.5, 1.0, 0.2303], ["Si", 0.6667, 0.3333, 0.2303], ["Si", 0.8333, 0.6667, 0.2303], ["Si", 0.8333, 0.1667, 0.2303], ["C", 0.1667, 0.6667, 0.2447], ["C", 0.3333, 0.0, 0.2447], ["C", 0.1667, 0.1667, 0.2447], ["C", 0.3333, 0.5, 0.2447], ["C", 0.5, 0.8333, 0.2447], ["C", 0.5, 0.3333, 0.2447], ["C", 0.6667, 0.6667, 0.2447], ["C", 0.8333, 0.0, 0.2447], ["C", 0.6667, 0.1667, 0.2447], ["C", 0.8333, 0.5, 0.2447], ["C", 0.0, 0.8333, 0.2447], ["C", 0.0, 0.3333, 0.2447], ["H", 0.1667, 0.6667, 0.2692], ["H", 0.3333, 0.0, 0.2692], ["H", 0.1667, 0.1667, 0.2692], ["H", 0.3333, 0.5, 0.2692], ["H", 0.5, 0.8333, 0.2692], ["H", 0.5, 0.3333, 0.2692], ["H", 0.6667, 0.6667, 0.2692], ["H", 0.8333, 0.0, 0.2692], ["H", 0.6667, 0.1667, 0.2692], ["H", 0.8333, 0.5, 0.2692], ["H", 0.0, 0.8333, 0.2692], ["H", 0.0, 0.3333, 0.2692], ["O", 0.0703, 0.197, 0.7156], ["N", 0.0125, 0.4905, 0.8021], ["Ti", 0.9255, 0.3355, 0.7743], ["Ti", 0.5822, 0.3278, 0.7815], ["O", 0.0729, 0.2778, 0.7746], ["Ti", 0.5878, 0.5408, 0.8222], ["O", 0.1843, 0.3306, 0.9644], ["Y", 0.4496, 0.6323, 0.7618], ["O", 0.1393, 0.8864, 0.8709], ["O", 0.5644, 0.8485, 0.7797], ["O", 0.1313, 0.0744, 0.7656], ["Ti", 0.9655, 0.0988, 0.7523], ["O", 0.9485, 0.8778, 0.8302], ["O", 0.9323, 0.3645, 0.7316], ["O", 0.9632, 0.8076, 0.7199], ["O", 0.6438, 0.4579, 0.9097], ["O", 0.1641, 0.8271, 0.6645], ["N", 0.8212, 0.5366, 0.7189], ["O", 0.5111, 0.01, 0.9619], ["Ti", 0.8532, 0.4576, 0.8322], ["O", 0.2122, 0.8962, 0.7742], ["O", 0.507, 0.5045, 0.9636], ["O", 0.7373, 0.7904, 0.8981], ["O", 0.3161, 0.1645, 0.9612], ["O", 0.2331, 0.6133, 0.7609], ["Ti", 0.1731, 0.1723, 0.6851], ["O", 0.3634, 0.5147, 0.7162], ["Ti", 0.3072, 0.0719, 0.7503], ["Ti", 0.1783, 0.0766, 0.8674], ["Y", 0.2678, 0.7615, 0.8699], ["O", 0.7145, 0.3029, 0.8593], ["O", 0.9008, 0.6843, 0.9058], ["N", 0.0094, 0.0185, 0.6656], ["Ti", 0.1397, 0.6724, 0.7847], ["O", 0.8, 0.0071, 0.7226], ["O", 0.7599, 0.0756, 0.845], ["O", 0.3507, 0.1957, 0.8817], ["Ti", 0.3384, 0.8248, 0.6936], ["Ti", 0.6409, 0.0864, 0.8703], ["O", 0.1565, 0.6683, 0.9117], ["O", 0.5089, 0.3214, 0.8177], ["O", 0.1437, 0.8204, 0.9618], ["Ti", 0.3128, 0.4128, 0.8733], ["O", 0.1612, 0.6908, 0.7103], ["Ti", 0.9911, 0.694, 0.6918], ["Ti", 0.6858, 0.6295, 0.9278], ["O", 0.6769, 0.838, 0.6647], ["N", 0.4937, 0.6038, 0.9125], ["Ti", 0.0295, 0.6663, 0.9364], ["O", 0.6469, 0.3145, 0.6653], ["Ti", 0.5675, 0.3236, 0.8804], ["Y", 0.6006, 0.0072, 0.7448], ["Y", 0.7474, 0.9277, 0.8105], ["O", 0.5138, 0.5268, 0.6637], ["Ti", 0.5543, 0.7237, 0.8774], ["Ti", 0.5173, 0.6473, 0.6946], ["Ti", 0.9377, 0.7233, 0.8643], ["O", 0.8128, 0.1506, 0.9622], ["Ti", 0.4732, 0.1466, 0.6893], ["N", 0.4713, 0.0002, 0.6665], ["Ti", 0.813, 0.6705, 0.7436], ["O", 0.1781, 0.3353, 0.6642], ["O", 0.1837, 0.2589, 0.8491], ["O", 0.69, 0.8252, 0.9609], ["O", 0.4603, 0.0254, 0.8461], ["O", 0.6316, 0.2162, 0.7181], ["O", 0.0106, 0.6042, 0.8564], ["O", 0.2503, 0.3534, 0.913], ["O", 0.2293, 0.0555, 0.8207], ["O", 0.994, 0.5127, 0.9619], ["O", 0.071, 0.0733, 0.9041], ["Ti", 0.8367, 0.0031, 0.6829], ["O", 0.6525, 0.5338, 0.7786], ["O", 0.6713, 0.314, 0.9626], ["O", 0.3863, 0.9797, 0.722], ["O", 0.3375, 0.6682, 0.6657], ["O", 0.8251, 0.1525, 0.6648], ["O", 0.9577, 0.7041, 0.7781], ["O", 0.4021, 0.2686, 0.7615], ["O", 0.4769, 0.0924, 0.7782], ["O", 0.7522, 0.3283, 0.792], ["O", 0.2906, 0.1333, 0.7117], ["O", 0.2601, 0.7806, 0.8183], ["O", 0.7416, 0.1056, 0.9072], ["Ti", 0.0317, 0.8939, 0.792], ["Ti", 0.6485, 0.1592, 0.9399], ["N", 0.9669, 0.4834, 0.6703], ["O", 0.8575, 0.6835, 0.6629], ["O", 0.8776, 0.9059, 0.7726], ["O", 0.4986, 0.4598, 0.8619], ["O", 0.5162, 0.8686, 0.8812], ["Ti", 0.3606, 0.516, 0.9422], ["Ti", 0.8043, 0.3771, 0.6995], ["Ti", 0.3555, 0.9846, 0.812], ["O", 0.0168, 0.0372, 0.9627], ["O", 0.3307, 0.6475, 0.9629], ["O", 0.8138, 0.1199, 0.7745], ["O", 0.6469, 0.677, 0.7256], ["N", 0.7771, 0.5762, 0.8381], ["Ti", 0.1807, 0.1788, 0.9389], ["O", 0.3313, 0.5872, 0.8654], ["O", 0.4804, 0.8002, 0.7142], ["O", 0.5533, 0.1733, 0.9049], ["Y", 0.837, 0.9894, 0.9282], ["Y", 0.2549, 0.2724, 0.7999], ["Y", 0.1422, 0.4687, 0.7044], ["O", 0.8195, 0.6554, 0.9615], ["O", 0.3414, 0.1831, 0.6608], ["O", 0.4079, 0.5017, 0.8028], ["O", 0.6207, 0.7229, 0.8364]]}, "definitions": "The barrier for holes is the channel's valence edge less the insulator's, and that for electrons is the insulator's conduction edge less the channel's. By our own rule, the glass's valence edge passes over one filled level for every 20 anions, which in oxides usually puts it 0.2 to 0.7 eV under the highest, and with nitrogen can put it further. Its conduction edge passes over up to as many empty levels that are spread over fewer than ten atoms.", "run_times": ["r²SCAN and HSE06 on the channel's crystal (8 atoms): 8 s on 16 vCPUs (Intel Xeon).", "melt, quench and vibrations of the glass with PET-MAD, 6 runs (104 atoms): 1,960 to 2,512 s each on 4 vCPUs (AMD EPYC).", "r²SCAN relaxation of the glass in the DFT code, 6 runs (104 atoms): 264 to 847 s each on 16 vCPUs (Intel Xeon).", "levels of the glass in the DFT code, once with HSE06 and twice with dielectric-dependent PBE0, 6 runs (104 atoms): 392 to 1,032 s each on 16 vCPUs (Intel Xeon).", "melt and quench of the insulator on the channel with PET-MAD, 10 runs (278 atoms): 1,164 to 3,029 s each on 16 vCPUs (AMD EPYC).", "r²SCAN relaxation of the stack in the DFT code, 10 runs (374 atoms): 220 to 716 s each on 16 vCPUs (Intel Xeon)."]}